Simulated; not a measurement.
{"formula": "CsCdBr3", "space_group": "P6_3/mmc", "property": "point defect", "of": {"defect": "interstitial H"}, "method": {"name": "HSE06 supercell at one k-point, with the atoms held where r²SCAN+rVV10 left them after a search in PBEsol, and corrected for its size", "program": "VASP 6.6.1, with our DFT code for the band gap and the permittivities, and pydefect 0.10.1 for the correction", "known_error": "Hydrogen's levels were 0.09 eV from measured ones on average in eight semiconductors, though in wide gaps it came out deep where a shallow state is also seen."}, "notes": ["Charges from +1 to −1 were calculated, in a supercell of 50 atoms whose images lie 10.1 Å apart. There, at one mean-value k-point, away from Γ, VASP relaxed ten defect structures with PBEsol, and then, with r²SCAN+rVV10, the best at each charge that the defect held. A relaxation stops, often at its first step in the second functional, once it is predicted to gain under 4 meV more in the first or 8 meV in the second, and that gain is counted. One that runs out of steps may have up to 50 meV left. The size correction (after Kumagai and Oba) uses a static permittivity of 6.8 to 10.9 by axis.", "Only its likeliest places were calculated, so a lower one may have been missed. Only the nearest neighbours are listed, so longer bonds may be left out.", "The remaining notes are on the crystal's structure and ground state.", "The gap of a halide in r²SCAN+rVV10 is typically 25 to 35% too narrow, by our tests."], "caution": "Some of these results are doubtful; see the notes after them.", "structure": {"cell": {"a": 7.637, "c": 6.656}, "sites": [["Cs", "2c", "1/3", "2/3", 0.25], ["Cd", "2a", 0, 0, 0], ["Br", "6h", 0.8321, 0.6642, 0.25]], "relaxed_in": "r²SCAN+rVV10", "starting_structure": "a measured one from the Crystallography Open Database"}, "values": {"host_band_gap_eV": 4.12, "stable_charges": [1, -1], "transition_levels": [{"charges": "+1/-1", "above_valence_band_eV": 2.68, "below_conduction_band_eV": 1.43}]}, "ground_state": {"method": "r²SCAN+rVV10", "program": "our DFT code", "energy_above_hull_meV_per_atom": 0, "magnetic_order": "none"}, "notes_on_the_results": {"notes": ["VASP then ran HSE06 on three of the defect's structures and on the perfect cell, with the atoms held. Those are the states that were stable in r²SCAN or might become so, and the hybrid hasn't tested any other charge. The valence-band top is the perfect cell's highest level, moved by r²SCAN's step from its k-point to the true top, and the gap of 4.1 eV is HSE06's by our DFT code.", "As the Fermi level rises through the gap, the defect's charge goes from +1 to −1. (+1/−1) lies 2.68 eV above the valence-band top and 1.43 eV below the conduction-band bottom. It takes more than one electron at once (negative U), and there the charge 0 lies 0.58 eV higher.", "Counting from the valence-band top, the study from r²SCAN+rVV10's energies, in the same gap, has (+1/−1) at 2.62 eV.", "At a charge of +1, it has 2 Br at 1.71 Å. At a charge of −1, it has 1 Cd at 1.70 Å, and one Br atom has moved 0.9 Å away from it.", "HSE06 often makes so wide a gap too narrow, by a few tenths of an eV or, in the widest, by over 2 eV, so levels may lie further from one edge or both than is given, and one just inside the true gap may be missed.", "The remaining notes are on the crystal's structure and ground state.", "The crystal's relaxation began in space group P6_3mc with 10 atoms in the primitive cell, and ended within 0.03 Å of the higher symmetry of space group P6_3/mmc."]}, "run_times": {"this_property": ["Our DFT code, r²SCAN single point, 2 runs (10 atoms): 8 s (36 k-points) and 14 s (150 k-points) on 4 vCPUs (AMD EPYC).", "Our DFT code, r²SCAN single point with band energies, 2 runs (10 atoms, 36 k-points): 10 s (bands at 8 k-points) and 17 s (bands at 40 k-points) on 4 vCPUs (AMD EPYC).", "Our DFT code, HSE06 single point with band energies (10 atoms, 3×3×3 k-mesh, bands at 1 k-point): 64 s on 16 vCPUs (Intel Xeon).", "Our DFT code, r²SCAN single point with band energies (10 atoms, 80 k-points, bands at 4 k-points): 14 s on 4 vCPUs (Intel Xeon 6975P-C).", "Our DFT code, r²SCAN DFPT Γ-point phonons, permittivity and Born charges with their ground state (10 atoms, 36 k-points, further k-points of its own for the field's response): 2.8 min on 4 vCPUs (Intel Xeon Platinum 8175M).", "pydefect, finite-size charge corrections, 12 runs: 2 to 4 s each on 4 vCPUs (AMD EPYC), summing to 29 s.", "Its runs, timed or not, include those on the perfect crystal, and the semilocal search for the defect's structures."]}}